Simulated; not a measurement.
{"formula": "Ca4PbPo5", "space_group": "I4/mmm", "property": "refractive index and optical absorption", "method": {"name": "r²SCAN+rVV10 by independent particles, moved to HSE06's gap, without excitons, local fields, phonons or spin–orbit coupling", "program": "dft", "known_error": "In our test on PbTe, whose gap spin–orbit coupling nearly closes, this method falsely made it a solar cell of 28% efficiency."}, "notes": ["If p, d or f levels of Pb and Po form a band edge, spin–orbit coupling mixes them, which can shrink the spread between polarisations.", "The onsets share the error of HSE06's gap. In our tests on 56 compounds of Tl, Pb or Bi, HSE06 without spin–orbit coupling missed the measured gap by 0.5 eV on average, and was usually too wide.", "Coordinates of k are in the reciprocal axes of the conventional cell.", "The remaining notes are on the crystal's structure and ground state.", "Nearly all the compounds of Po from which the hull is built are copies of like elements' compounds, so a missing competing phase is likelier than usual.", "The ground state's two gaps alone don't show whether spin–orbit coupling has inverted the bands.", "Without spin–orbit coupling, the gap in r²SCAN+rVV10 of a compound of Pb, Bi or Po can be far wider than the real one, as it is in PbTe and Bi₂Te₃.", "With spin–orbit coupling a gap in r²SCAN+rVV10 is usually too narrow, unless the bands are inverted, so it needn't be nearer the real one than the gap without."], "caution": "Some of these results are doubtful; see the notes after them.", "structure": {"cell": {"a": 4.617, "c": 32.703}, "sites": [["Ca", "4e", 0, 0, 0.2008], ["Ca", "4e", 0, 0, 0.3996], ["Pb", "2a", 0, 0, 0], ["Po", "2b", 0, 0, 0.5], ["Po", "4e", 0, 0, 0.1011], ["Po", "4e", 0, 0, 0.2999]], "relaxed_in": "r²SCAN+rVV10", "starting_structure": "a guess, made by putting other elements into another crystal's structure, with its cell estimated from like compounds, by learned potentials and a fit to DFT's volumes"}, "values": {"refractive_index_at_long_wavelengths": 3.21, "electronic_permittivity": 10.3, "refractive_index_at_589_nm": 3.0, "refractive_index_at_589_nm_by_polarisation": {"across c": 2.83, "along c": 3.34}, "birefringence_at_long_wavelengths": 0.455, "birefringence_at_589_nm": 0.513, "abbe_number": null, "onset_of_direct_absorption_at_1_per_μm_eV": 1.31, "onset_above_band_gap_eV": 0.01, "onset_of_direct_absorption_at_10_per_μm_eV": 1.78, "direct_absorption_at_589_nm_per_μm": 45, "efficiency_of_an_ideal_solar_cell_0.5_μm_thick_by_direct_absorption_percent": 31.7}, "ground_state": {"method": "r²SCAN+rVV10", "program": "dft", "energy_above_hull_meV_per_atom": 8, "magnetic_order": "none"}, "notes_on_the_results": {"notes": ["Spin–orbit coupling takes much of HSE06's gap, so this spectrum, which lacks it, may be far from the real one.", "Every transition is moved up by 0.12 eV, which makes the least direct gap 1.30 eV, as in HSE06. That is also its band gap.", "The transition across r²SCAN+rVV10's least direct gap, at the zone-boundary point k = (0.5, 0, 0.5), is allowed: its Kane energy 2|p|²/m is 2.71 eV, as a mean over polarisations (4.1 across c and 0.00 along c).", "Some polarisation reaches 1 per μm at 1.30 eV, and at 2.67 eV all of them do, a spread of 1.37 eV. By axis, it is first reached at 1.30 eV across c and 2.67 eV along c.", "Up to 8 eV, the mean ε₂, smoothed by 0.1 eV, has peaks of 17 at 2.0 eV and 19 at 3.6 eV.", "Light of 589 nm lies above the direct gap, so the index there is the real part of a complex one, which we haven't tested and which can change fast with the wavelength. The mean index doesn't rise from 656 nm to 486, where it is 4.85 and 2.76, so it has no Abbe number.", "The mean indices, the absorption, its onsets and the efficiency are from n and k averaged over the three principal polarisations, whose permittivities are the eigenvalues of the complex tensor. The electronic permittivity is the mean of those eigenvalues in the static limit, and so needn't be the mean index squared. At 589 nm the three polarisations have indices of 2.83, 2.83 and 3.34, and coefficients 4πk/λ of 67, 67 and under 0.01 per μm. Where the polarisations differ much, a real film or powder can be far from their mean, depending on its grains' size and orientation. Strong transitions at lower photon energies push at least one polarisation's ε₁ near or below zero there. Local fields and those transitions' lifetimes would move and weaken that resonance, so the values at this wavelength are only rough.", "Sunlight (AM1.5G) offers 35.8 mA/cm² above the band gap of 1.30 eV, of which a film 500 nm thick on a mirror, with no reflection at its front, absorbs 34.4. With only the radiative loss of a perfect absorber with that gap, a film's efficiency would be 31.7%.", "Spin–orbit coupling, which is left out, narrows the least direct gap by 0.92 eV, and may move the onsets by as much. A solar cell's efficiency could be far from this one.", "Spin–orbit coupling may invert these bands, which would make this spectrum's edge false."]}, "run_times": {"this_property": ["HSE06 single point with band energies (10 atoms, 49 k-points, bands at 3 k-points): 2.1 min on 16 vCPUs (Intel Xeon).", "r²SCAN+rVV10 single point with independent-particle optics, 2 runs (10 atoms, 49 k-points): 19 s (1 k-point for the optics, 38 empty bands) and 2.1 min (80 empty bands, k·p interpolation between the k-points) on 4 vCPUs (AMD EPYC).", "Together these used 43 vCPU-minutes."]}}